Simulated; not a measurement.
{"formula": "Pd8ZnAl2", "space_group": "Immm", "property": "relaxed structure and formation energy", "method": {"name": "r²SCAN", "program": "dft", "known_error": "On alloys and other crystals with few anions or none in our tests, it missed measured formation enthalpies by 0.05 eV per atom and volumes by 1.5% on average. Its competing phases and elements may have used any of our builds. Put on one zero, their energies agreed within 0.13 meV per atom in nine of ten, but about one magnetic run in fifty ended in another state."}, "notes": ["A learned potential took the relaxation's first steps, and DFT finished it. No distortion of lower symmetry was looked for, except any that an order of spins or orbitals brings, so the crystal may be unstable against one.", "The hull is built from a list of measured and predicted phases of these elements, in the same method. Most of those were relaxed by a learned potential and then loosely by DFT, which in a few left the potential's cell as it was.", "In our tests the cohesive energies of 22 transition metals missed by 0.4 eV per atom on average, and a compound carries its elements' errors in proportion.", "The states at the Fermi level are averaged over about 0.1 eV.", "A label such as Pd1 counts that element's sites, in the structure's order.", "The formation energy is relative to fcc Pd (ferromagnetic in r²SCAN, unlike the real metal; the moments lower that metal by about 10 meV per Pd atom), hcp Zn and fcc Al.", "Our list of phases has no other structure of this formula, so none was compared."], "structure": {"cell": {"a": 4.074, "b": 6.931, "c": 11.532}, "sites": [["Pd", "4g", 0, 0.3099, 0], ["Pd", "4i", 0, 0, 0.143], ["Pd", "8l", 0, 0.2189, 0.3407], ["Zn", "2b", 0, 0.5, 0.5], ["Al", "4j", 0.5, 0, 0.3034]], "relaxed_in": "r²SCAN", "before_relaxation": {"source": "a calculated one from the Alexandria database", "space_group": "Immm", "cell": {"a": 4.098, "b": 7.024, "c": 11.645}, "sites": [["Pd", "4g", 0, 0.3104, 0], ["Pd", "4i", 0, 0, 0.1433], ["Pd", "8l", 0, 0.2189, 0.3402], ["Zn", "2b", 0, 0.5, 0.5], ["Al", "4j", 0.5, 0, 0.3034]]}}, "values": {"formation_energy_eV_per_atom": -0.564, "energy_above_hull_meV_per_atom": 40, "cohesive_energy_eV_per_atom": 4.33, "band_gap_eV": 0.0, "states_at_fermi_level_per_eV_per_atom": 0.38, "unenhanced_sommerfeld_coefficient_mJ_per_K2_per_mol_of_atoms": 0.9, "density_g_per_cm3": 9.9, "volume_Å3_per_atom": 14.8, "magnetic_order": "none", "dimensions_of_bonding": 3, "is_polar": false, "nearest_neighbours_Å": {"Pd–Al": 2.56, "Pd–Zn": 2.62}, "neighbours": {"Pd1": "2 Al at 2.62 Å, 7 Pd (1 at 2.63, 2 at 2.71 and 4 at 2.75 Å) and 2 Zn at 2.96 Å", "Pd2": "2 Zn at 2.62 Å, 8 Pd (2 at 2.71, 2 at 2.74 and 4 at 2.82 Å) and 2 Al at 2.75 Å [cuboctahedron]", "Pd3": "3 Al (1 at 2.56 and 2 at 2.58 Å), 1 Zn at 2.68 Å and 8 Pd at 2.74 to 3.03 Å", "Zn": "12 Pd (4 at 2.62, 4 at 2.68 and 4 at 2.96 Å) [cuboctahedron]", "Al": "10 Pd at 2.56 to 2.75 Å"}, "shortest_distances_of_other_pairs_Å": {"Zn–Al": 3.5}, "lowest_mixture_of_other_formulas": [{"formula": "Pd13Al5", "space_group": "C2/m", "share_of_atoms": 0.545, "formation_energy_eV_per_atom": -0.714, "structure_is_by_analogy": true}, {"formula": "Pd2Zn", "space_group": "Pnma", "share_of_atoms": 0.273, "formation_energy_eV_per_atom": -0.48, "structure_is_from": "the Materials Project"}, {"formula": "Pd5Al", "space_group": "Pnma", "share_of_atoms": 0.182, "formation_energy_eV_per_atom": -0.463, "structure_is_from": "the Materials Project"}], "energy_above_that_mixture_meV_per_atom": 40}, "notes_on_the_results": {"notes": ["No lower state came from starting with parallel spins."]}, "run_times": {"relaxation_and_ground_state": ["The learned potential PET-MAD, first guess at the structure, which DFT may not use (11 atoms): 12 s on 4 vCPUs (AMD EPYC).", "r²SCAN single point, 5 runs (11 atoms): from 15 s (72 k-points, spin-polarised) to 34 s (540 k-points) on 4 vCPUs (Intel Xeon), summing to 2.0 min.", "r²SCAN relaxation (11 atoms, 240 k-points, 5 steps): 23 s on 16 vCPUs (Intel Xeon).", "r²SCAN single point with band energies (11 atoms, 300 k-points, bands at 233 k-points): 23 s on 16 vCPUs (Intel Xeon).", "Together these used 21 vCPU-minutes."]}}